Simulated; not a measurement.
{"formula": "Mg14HfZr", "space_group": "Pm", "property": "relaxed structure and formation energy", "method": {"name": "r²SCAN", "program": "dft", "known_error": "On alloys and other crystals with few anions or none in our tests, it missed measured formation enthalpies by 0.05 eV per atom and volumes by 1.5% on average. Its competing phases and elements may have used any of our builds. Put on one zero, their energies agreed within 0.13 meV per atom in nine of ten, but about one magnetic run in fifty ended in another state."}, "notes": ["A learned potential took the relaxation's first steps, and DFT finished it. No distortion of lower symmetry was looked for, except any that an order of spins or orbitals brings, so the crystal may be unstable against one.", "The values with spin–orbit coupling rest on a further run, with no atom moved. All the others leave it out.", "The hull is built from a list of measured and predicted phases of these elements, in the same method. Most of those were relaxed by a learned potential and then loosely by DFT, which in a few left the potential's cell as it was.", "In our tests the cohesive energies of 22 transition metals missed by 0.4 eV per atom on average, and a compound carries its elements' errors in proportion.", "The states at the Fermi level are averaged over about 0.1 eV.", "A label such as Mg1 counts that element's sites, in the structure's order.", "The formation energy is relative to hcp Mg, hcp Hf and ω-Zr (lower in r²SCAN than its usual form)."], "values": {"formation_energy_eV_per_atom": 0.036, "energy_above_hull_meV_per_atom": 40, "cohesive_energy_eV_per_atom": 2.21, "band_gap_eV": 0.0, "states_at_fermi_level_per_eV_per_atom": 0.49, "unenhanced_sommerfeld_coefficient_mJ_per_K2_per_mol_of_atoms": 1.15, "density_g_per_cm3": 2.83, "volume_Å3_per_atom": 22.33, "magnetic_order": "none", "formation_energy_with_spin_orbit_eV_per_atom": 0.037, "band_gap_with_spin_orbit_eV": 0.0, "states_at_fermi_level_with_spin_orbit_per_eV_per_atom": 0.49, "dimensions_of_bonding": 3, "is_polar": true, "nearest_neighbours_Å": {"Mg–Mg": 2.96, "Hf–Zr": 3.06}, "neighbours": {"Mg1 and Mg3": "11 Mg at 3.03 to 3.22 Å", "Mg2 and Mg4": "13 Mg at 3.06 to 3.30 Å", "Mg5": "8 Mg at 2.96 to 3.11 Å, 2 Zr at 3.14 and 3.22 Å and 1 Hf at 3.22 Å", "Mg6": "8 Mg at 2.96 to 3.10 Å, 2 Hf at 3.13 and 3.23 Å and 1 Zr at 3.23 Å", "Mg7, Mg8, Mg9 and Mg10": "10 Mg at 2.96 to 3.34 Å, 1 Hf at 3.20 to 3.26 Å and 1 Zr at 3.20 to 3.26 Å [anticuboctahedron]", "Hf": "2 Zr at 3.06 and 3.07 Å and 11 Mg at 3.13 to 3.26 Å", "Zr": "2 Hf at 3.06 and 3.07 Å and 11 Mg at 3.14 to 3.26 Å"}, "lowest_mixture_of_other_formulas": [{"formula": "Mg", "share_of_atoms": 0.781}, {"formula": "Mg2HfZr2", "space_group": "I4/mmm", "share_of_atoms": 0.156, "formation_energy_eV_per_atom": -0.023, "structure_is_from": "Alexandria"}, {"formula": "MgHf", "space_group": "P4/nmm", "share_of_atoms": 0.062, "formation_energy_eV_per_atom": -0.007, "structure_is_from": "Alexandria"}], "energy_above_that_mixture_meV_per_atom": 40}, "structure": {"cell": {"a": 6.13, "b": 9.755, "c": 6.181, "beta": 104.84}, "sites": [["Mg", "1a", 0, 0, 0], ["Mg", "1a", 0.1318, 0, 0.5291], ["Mg", "1a", 0.5, 0, 0.0004], ["Mg", "1a", 0.6319, 0, 0.5292], ["Mg", "1b", 0.245, 0.5, 0.9882], ["Mg", "1b", 0.7445, 0.5, 0.9858], ["Mg", "2c", 0.3118, 0.239, 0.2394], ["Mg", "2c", 0.4368, 0.268, 0.7455], ["Mg", "2c", 0.811, 0.2393, 0.2389], ["Mg", "2c", 0.9363, 0.2681, 0.7455], ["Hf", "1b", 0.617, 0.5, 0.4613], ["Zr", "1b", 0.1174, 0.5, 0.4622]], "relaxed_in": "r²SCAN", "before_relaxation": {"source": "a calculated one from the Alexandria database", "space_group": "Amm2", "cell": {"a": 10.324, "b": 6.183, "c": 11.367}, "sites": [["Mg", "2a", 0, 0, 0], ["Mg", "2a", 0, 0, 0.5002], ["Mg", "4c", 0.2524, 0, 0.1591], ["Mg", "4c", 0.2532, 0, 0.659], ["Mg", "4d", 0, 0.2499, 0.7504], ["Mg", "4e", 0.5, 0.2499, 0.2519], ["Mg", "8f", 0.2529, 0.2497, 0.4127], ["Hf", "2b", 0.5, 0, 0.5008], ["Zr", "2b", 0.5, 0, 0.0005]]}}, "notes_on_the_results": {"notes": ["The crystal's relaxation began in space group Amm2 with 16 atoms in the primitive cell, and didn't keep that symmetry.", "Another structure of this formula, one from the Materials Project in space group Amm2, lies 22 meV per atom above the crystal.", "No lower state came from starting with parallel or opposed spins."]}, "run_times": {"relaxation_and_ground_state": ["The learned potential PET-MAD, first guess at the structure, which DFT may not use (16 atoms): 10 s on 4 vCPUs (AMD EPYC).", "r²SCAN single point, 4 runs (16 atoms): from 28 s (96 k-points, light settings) to 60 s (36 k-points, spin-polarised) on 4 vCPUs (Intel Xeon), summing to 3.0 min.", "r²SCAN single point, 55 runs: from 7 s (16 atoms, 108 k-points, light settings) to 3.5 min (32 atoms, 378 k-points, spin-polarised) on 16 vCPUs, summing to 37 min.", "r²SCAN relaxation, 8 runs: from 28 s (16 atoms, 108 k-points, spin-polarised, 5 steps) to 9.2 min (32 atoms, 378 k-points, spin-polarised, 15 steps) on 16 vCPUs, summing to 26 min.", "r²SCAN single point with band energies (16 atoms, 144 k-points, bands at 228 k-points): 42 s on 16 vCPUs (Intel Xeon).", "r²SCAN single point with density of states (16 atoms, 63 k-points, 504-point k-mesh for the density of states): 16 s on 16 vCPUs (AMD EPYC).", "r²SCAN+SOC single point with density of states (16 atoms, 63 k-points, 504-point k-mesh for the density of states): 1.8 min on 16 vCPUs (Intel Xeon).", "Together these used 18 vCPU-hours."]}}